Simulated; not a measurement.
{"formula": "Ge", "crystal": "Ge", "space_group": "Fd-3m", "property": "how much a point defect lowers the lattice thermal conductivity", "of": {"defect": "Si on Ge's site", "site": "8a (0.125, 0.125, 0.125)", "charge": 0, "unpaired_electrons": 0, "guest's_distance_from_that_site_in_r²SCAN_Å": 0.0, "masses_amu": {"Si": 28.1, "Ge": 72.6}, "1e20_per_cm3_as_percent_of_the_atoms": 0.23}, "series": ["Defects on Ge's site in Ge, at a charge of 0, as scatterers of heat", "Si on Ge's site in Ge, at each charge, as a scatterer of heat", "Si on Ge's site in different crystals, at a charge of 0, as a scatterer of heat"], "method": {"programs": "VASP 6.6.1 for the forces, phono3py 4.13 for three-phonon scattering and the Boltzmann equation, FourPhonon 1.3 for four-phonon scattering, and our own scripts for the sum over the three lowest branches, isotope scattering (by Tamura's formula), relaxations, force constants and T-matrix", "steps": ["The defect's spin and starting structure were taken from a separate search of ours in VASP, among several structures. By that search's energies in r²SCAN, set against HSE06's band edges, this is its stable charge for Fermi levels from 0 to 0.76 eV above the valence-band top, in a gap of 0.76 eV.", "It was relaxed in r²SCAN in supercells of 64 and 216 sites, and from r²SCAN's structure in HSE06 and in PBEsol in 64, each at that method's own lattice constants. Since one k-point can distort a defect in the small supercell, r²SCAN relaxed it there with 4 symmetric ones, and the force that one alone then leaves was taken out of the other two methods' relaxations. Its distances and stretching constants are given for the large supercell in r²SCAN, and for the small one in the other two.", "In each of those, force constants were calculated for the guest and its first neighbours, and for any far-moved or spin-bearing atoms and their neighbours, by moves of ±0.02 Å, with symmetry used for equivalent atoms. In r²SCAN's small supercell that was done for the nearest 17 atoms, out to about the second neighbours, and every method takes the outer ones' part from there. HSE06 and PBEsol take the change from the small supercell to the large one from r²SCAN. Further out, to about 11 Å, the change in the force constants comes from the defect's strain and the pure crystal's third-order constants.", "Each phonon's rate of scattering is the T-matrix's, which holds to all orders for one defect in an endless crystal (after Mingo and others, 2010). It's averaged over the defect's orientations, multiplied by the concentration, and added to the phonon's other rates. A rate that is given for a frequency is a weighted mean over the phonons within about 12% of it, each scaled to it as the fourth power (or within about 20% and as the square, for the pure crystal's). So near a sharp resonance it can be far from the rate at that very frequency. Mass and bonds interfere, so their separate parts don't add up to the whole. A resonance here is a frequency at which one scattering channel's phase shift rises through an odd multiple of π/2, where that channel scatters as strongly as it can. It may be sharp or very broad, and is counted only if the shift goes on by at least 0.1π before it falls back. The shifts are found with the crystal's spectrum smoothed over about 0.2% of its highest frequency, so a resonance that needs a sharper feature of that spectrum, such as a flat band's edge, isn't counted. In 200 tests on coarser grids of frequencies and wavevectors, 96% gave the same result within 3%. In the others the lowest resonance moved by up to 60%, or was found on only one grid.", "The pure crystal was relaxed in each method, at 0 K and with no thermal expansion. HSE06's was relaxed in r²SCAN with the hybrid's change in the forces and stress added, as found in a supercell of 64 atoms.", "Its harmonic force constants come from moving each atom by ±0.02 Å, in r²SCAN in a supercell of 216 atoms. HSE06's and PBEsol's are those, plus the method's own difference from r²SCAN in 64 atoms. Each supercell has one k-point, away from Γ, and a cutoff of 420 eV. The host's Ge has its d shell in the PAW core.", "Its third- and fourth-order constants were fitted to the forces in small, randomly shaken supercells, in r²SCAN and in PBEsol. HSE06 has no fit of its own. It takes r²SCAN's, with the third order multiplied by 1.01, the ratio of the two methods' cubic forces in one shaken supercell.", "The conductivity is the lattice's alone, with three-phonon, four-phonon and natural isotope scattering, and is a mean over directions unless one is named. Relaxation times were summed over a mesh of 29,791 wavevectors, except in the three lowest branches, which our own script summed over 6,000 distinct ones that crowd towards Γ. There the three- and four-phonon rates are interpolated, with the three-phonon ones near Γ calculated on meshes two and four times as fine. For longer waves than were calculated, both are taken to fall as the square of the frequency. What the full solution of the Boltzmann equation adds to the relaxation times' result was taken from a mesh of 9,261 wavevectors, and the tunnelling between branches was added."], "known_error": "This method missed our pass mark against measurements at 300 K. For 11 impurities that give few free carriers, r²SCAN's added thermal resistivity is typically off by a factor of 1.6, either way, where the mark was 1.5. The worst three are off by 2.5 to 3, and the conductivity itself typically by 22%. Of 21 pairs of their samples that differ clearly, 15 are in the right order. A twelfth impurity gave no result. The change in the force constants is cut off beyond the nearest atoms, in every method alike. Against r²SCAN's own forces for a frozen sound wave, on ten dopants, that put the bonds' part of the scattering off by about 10% in the middle of the acoustic band, and by a typical factor of 1.5 (2.7 at worst) at the lowest frequencies tested, either way. Against published calculations of 12 defects, r²SCAN's added resistivity is within 40% for nine. For three shallow dopants it's about two to four times smaller than theirs, which we haven't explained."}, "results": {"r²SCAN": {"mean_conductivity_at_300_K_W_per_m_K": {"pure": 57.9, "1e17 per cm³": 57.9, "1e18 per cm³": 57.8, "1e19 per cm³": 57.0, "1e20 per cm³": 51.0, "1e21 per cm³": 32.5}, "defects_per_cm3_that_lower_it_by": {"a tenth": 8e+19, "half": "over 1e21"}, "with_1e20_defects_per_cm3": {"fall_at_300_K_percent": 12, "added_thermal_resistivity_at_300_K_m_K_per_kW": 2.3, "conductivity_at_300_K_with_part_of_the_scattering_W_per_m_K": {"the change of mass alone": 52.2, "the change of the bonds alone": 57.2}, "other_conductivities_W_per_m_K": {"at 200 K": {"pure": 90.7, "with_defects": 76.8}, "at 400 K": {"pure": 42.4, "with_defects": 38.3}, "at 600 K": {"pure": 27.0, "with_defects": 25.2}, "with boundaries that limit free paths to 20 nm, at 300 K": {"pure": 8.64, "with_defects": 7.96}, "with boundaries that limit free paths to 100 nm, at 300 K": {"pure": 19.9, "with_defects": 17.2}, "with boundaries that limit free paths to 1000 nm, at 300 K": {"pure": 37.5, "with_defects": 31.9}}, "below_which_half_of_the_heat_is_carried_by_relaxation_times_at_300_K": {"frequency_THz": {"pure": 1.7}, "free_path_nm": {"pure": 270}}, "mean_scattering_rates_of_phonons_at_300_K_per_ns": {"0.5 THz": {"by_the_defects": 0.0042, "by_their_mass_alone": 0.004, "by_their_bonds_alone": 0.0002, "in_the_pure_crystal": 0.72}, "1 THz": {"by_the_defects": 0.072, "by_their_mass_alone": 0.067, "by_their_bonds_alone": 0.0039, "in_the_pure_crystal": 3.2}, "1.5 THz": {"by_the_defects": 0.46, "by_their_mass_alone": 0.4, "by_their_bonds_alone": 0.031, "in_the_pure_crystal": 8.7}, "2 THz": {"by_the_defects": 3.5, "by_their_mass_alone": 2.6, "by_their_bonds_alone": 0.52, "in_the_pure_crystal": 21}, "3 THz": {"by_the_defects": 25, "by_their_mass_alone": 15, "by_their_bonds_alone": 2.6, "in_the_pure_crystal": 58}, "4 THz": {"by_the_defects": 36, "by_their_mass_alone": 16, "by_their_bonds_alone": 1.5, "in_the_pure_crystal": 55}}}, "lowest_resonance": "none up to 5 THz, below which over 90% of the pure crystal's heat is carried", "the_guest's_neighbours": [{"to": "4 Ge", "distance_Å": 2.42, "stretching_constant_eV_per_Å2": 7.0}], "Ge's_neighbours_in_the_pure_crystal": [{"to": "4 Ge", "distance_Å": 2.46, "stretching_constant_eV_per_Å2": 6.8}], "principal_stiffnesses_against_moving_that_atom_alone_eV_per_Å2": {"Si": [12.3, 12.3, 12.3], "Ge in the pure crystal": [11.7, 11.7, 11.7]}}, "HSE06": {"mean_conductivity_at_300_K_W_per_m_K": {"pure": 63.6, "1e17 per cm³": 63.6, "1e18 per cm³": 63.5, "1e19 per cm³": 62.6, "1e20 per cm³": 56.0, "1e21 per cm³": 35.6}, "defects_per_cm3_that_lower_it_by": {"a tenth": 7.9e+19, "half": "over 1e21"}, "with_1e20_defects_per_cm3": {"fall_at_300_K_percent": 12, "added_thermal_resistivity_at_300_K_m_K_per_kW": 2.1, "conductivity_at_300_K_with_part_of_the_scattering_W_per_m_K": {"the change of mass alone": 57.3, "the change of the bonds alone": 62.9}, "other_conductivities_W_per_m_K": {"at 200 K": {"pure": 99.6, "with_defects": 84.4}, "at 400 K": {"pure": 46.5, "with_defects": 42.0}, "at 600 K": {"pure": 29.7, "with_defects": 27.7}, "with boundaries that limit free paths to 20 nm, at 300 K": {"pure": 8.86, "with_defects": 8.16}, "with boundaries that limit free paths to 100 nm, at 300 K": {"pure": 20.7, "with_defects": 17.9}, "with boundaries that limit free paths to 1000 nm, at 300 K": {"pure": 39.8, "with_defects": 33.8}}, "below_which_half_of_the_heat_is_carried_by_relaxation_times_at_300_K": {"frequency_THz": {"pure": 1.7}, "free_path_nm": {"pure": 320}}, "mean_scattering_rates_of_phonons_at_300_K_per_ns": {"0.5 THz": {"by_the_defects": 0.0041, "by_their_mass_alone": 0.0039, "by_their_bonds_alone": 0.00018, "in_the_pure_crystal": 0.64}, "1 THz": {"by_the_defects": 0.069, "by_their_mass_alone": 0.064, "by_their_bonds_alone": 0.0034, "in_the_pure_crystal": 2.8}, "1.5 THz": {"by_the_defects": 0.43, "by_their_mass_alone": 0.38, "by_their_bonds_alone": 0.026, "in_the_pure_crystal": 8.0}, "2 THz": {"by_the_defects": 3.2, "by_their_mass_alone": 2.4, "by_their_bonds_alone": 0.44, "in_the_pure_crystal": 18}, "3 THz": {"by_the_defects": 25, "by_their_mass_alone": 15, "by_their_bonds_alone": 2.5, "in_the_pure_crystal": 58}, "4 THz": {"by_the_defects": 45, "by_their_mass_alone": 21, "by_their_bonds_alone": 2.2, "in_the_pure_crystal": 53}}}, "lowest_resonance": "none up to 5 THz, below which over 90% of the pure crystal's heat is carried", "the_guest's_neighbours": [{"to": "4 Ge", "distance_Å": 2.42, "stretching_constant_eV_per_Å2": 7.2}], "Ge's_neighbours_in_the_pure_crystal": [{"to": "4 Ge", "distance_Å": 2.46, "stretching_constant_eV_per_Å2": 7.2}], "principal_stiffnesses_against_moving_that_atom_alone_eV_per_Å2": {"Si": [12.7, 12.7, 12.7], "Ge in the pure crystal": [12.1, 12.1, 12.1]}}, "PBEsol": {"mean_conductivity_at_300_K_W_per_m_K": {"pure": 48.4, "1e17 per cm³": 48.4, "1e18 per cm³": 48.4, "1e19 per cm³": 47.8, "1e20 per cm³": 43.6, "1e21 per cm³": 29.0}, "defects_per_cm3_that_lower_it_by": {"a tenth": 1e+20, "half": "over 1e21"}, "with_1e20_defects_per_cm3": {"fall_at_300_K_percent": 10, "added_thermal_resistivity_at_300_K_m_K_per_kW": 2.3, "conductivity_at_300_K_with_part_of_the_scattering_W_per_m_K": {"the change of mass alone": 44.5, "the change of the bonds alone": 47.8}, "other_conductivities_W_per_m_K": {"at 200 K": {"pure": 77.1, "with_defects": 66.9}, "at 400 K": {"pure": 35.0, "with_defects": 32.3}, "at 600 K": {"pure": 21.8, "with_defects": 20.6}, "with boundaries that limit free paths to 20 nm, at 300 K": {"pure": 7.3, "with_defects": 6.8}, "with boundaries that limit free paths to 100 nm, at 300 K": {"pure": 16.0, "with_defects": 14.2}, "with boundaries that limit free paths to 1000 nm, at 300 K": {"pure": 30.3, "with_defects": 26.5}}, "below_which_half_of_the_heat_is_carried_by_relaxation_times_at_300_K": {"frequency_THz": {"pure": 1.4}, "free_path_nm": {"pure": 370}}, "mean_scattering_rates_of_phonons_at_300_K_per_ns": {"0.5 THz": {"by_the_defects": 0.0055, "by_their_mass_alone": 0.0052, "by_their_bonds_alone": 0.0003, "in_the_pure_crystal": 0.77}, "1 THz": {"by_the_defects": 0.098, "by_their_mass_alone": 0.089, "by_their_bonds_alone": 0.0062, "in_the_pure_crystal": 3.5}, "1.5 THz": {"by_the_defects": 0.78, "by_their_mass_alone": 0.64, "by_their_bonds_alone": 0.078, "in_the_pure_crystal": 12}, "2 THz": {"by_the_defects": 5.9, "by_their_mass_alone": 4.1, "by_their_bonds_alone": 1.4, "in_the_pure_crystal": 34}, "3 THz": {"by_the_defects": 31, "by_their_mass_alone": 19, "by_their_bonds_alone": 4.5, "in_the_pure_crystal": 80}, "4 THz": {"by_the_defects": 4.9, "by_their_mass_alone": 4.0, "by_their_bonds_alone": 0.029, "in_the_pure_crystal": 99}}}, "lowest_resonance": {"frequency_THz": 3.3}, "the_guest's_neighbours": [{"to": "4 Ge", "distance_Å": 2.43, "stretching_constant_eV_per_Å2": 6.7}], "Ge's_neighbours_in_the_pure_crystal": [{"to": "4 Ge", "distance_Å": 2.47, "stretching_constant_eV_per_Å2": 6.6}], "principal_stiffnesses_against_moving_that_atom_alone_eV_per_Å2": {"Si": [11.5, 11.5, 11.5], "Ge in the pure crystal": [10.9, 10.9, 10.9]}}}, "agreement": "At 300 K, 1e20 of these defects per cm³ lower the mean conductivity by 12% in r²SCAN, 12% in HSE06 and 10% in PBEsol. So the methods agree closely on the added resistivity, whose largest value is 1.09 times the smallest. Beside that of the Ge that it replaces, the guest's mean stiffness is 5% higher in r²SCAN, 5% higher in HSE06 and 5% higher in PBEsol. In every method the change of mass alone scatters more than that of the bonds. The lowest resonance is at 3.3 THz in PBEsol, but r²SCAN and HSE06 have none in the range that was searched.", "structure": {"host": {"cell_in_Å": {"r²SCAN": {"a": 5.68}, "HSE06": {"a": 5.675}, "PBEsol": {"a": 5.701}}, "sites_in_r²SCAN": [["Ge", "8a", 0.125, 0.125, 0.125]], "origin_choice": 2, "starting_structure": "a measured one from the Crystallography Open Database"}, "the_guest's_place_in_r²SCAN_as_fractions_of_the_cell": [0.125, 0.125, 0.125], "nearby_atoms_in_r²SCAN_in_Å_from_the_guest_with_x_along_a_and_y_in_the_plane_of_a_and_b": [["Si", 0.0, 0.0, 0.0], ["Ge", 1.39, -1.39, 1.4], ["Ge", 1.39, 1.4, -1.39], ["Ge", -1.4, 1.4, 1.4], ["Ge", -1.4, -1.39, -1.39], ["Ge", 0.0, -2.83, -2.83], ["Ge", -2.83, -2.83, 0.0], ["Ge", 2.83, 0.0, -2.83], ["Ge", -2.83, 0.0, -2.83], ["Ge", 2.83, -2.83, 0.0], ["Ge", 0.0, 2.83, 2.83], ["Ge", -2.83, 0.0, 2.83], ["Ge", 2.83, 2.83, 0.0], ["Ge", 0.0, 2.83, -2.83], ["Ge", -2.83, 2.83, 0.0], ["Ge", 0.0, -2.83, 2.83], ["Ge", 2.83, 0.0, 2.83]]}, "notes": {"on all the methods": ["These values are for this defect alone, spread at random, with no clusters or precipitates. The higher concentrations may be far more than the crystal can dissolve.", "Spin–orbit coupling is left out.", "In r²SCAN, the added resistivity at 1e20 per cm³ changes by 1.7% without the finest mesh of wavevectors, by relaxation times, and by under 0.1% if the second neighbours' own force constants come from the strain alone.", "The pure crystal's band gap closes, or nearly so, at Γ in PBEsol. The supercells' k-points avoid Γ, and have a gap.", "The pure crystal's own force constants and scattering rates were calculated once beforehand, in 178 core-hours, which the runs below leave out."]}, "run_times": ["r²SCAN relaxation in VASP, 2 runs (64 to 216 atoms): 340 to 417 s each on 32 vCPUs (AMD EPYC, Intel Xeon).", "r²SCAN relaxation in VASP (64 atoms): 112 s on 16 vCPUs (AMD EPYC).", "r²SCAN force constants in VASP (64 atoms): 1,017 s on 16 vCPUs (AMD EPYC).", "the change in the force constants, and the supercell's stability, 4 runs: 1 to 3 s each on 4 vCPUs (AMD EPYC, Intel Xeon).", "r²SCAN force constants in VASP, 2 runs (216 atoms): 1,077 to 1,493 s each on 32 vCPUs (AMD EPYC, Intel Xeon).", "the T-matrix, and the Boltzmann equation in phono3py, 3 runs: 266 to 461 s each on 16 vCPUs (AMD EPYC, Intel Xeon).", "the scattering's phase shifts, for any resonances, 3 runs: 65 to 82 s each on 16 vCPUs (AMD EPYC).", "HSE06 relaxation in VASP (64 atoms): 436 s on 16 vCPUs (AMD EPYC).", "HSE06 force constants in VASP (64 atoms): 1,349 s on 16 vCPUs (AMD EPYC).", "PBEsol relaxation in VASP (64 atoms): 69 s on 16 vCPUs (AMD EPYC).", "PBEsol force constants in VASP (64 atoms): 306 s on 16 vCPUs (AMD EPYC)."]}